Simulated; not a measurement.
{"formula": "Rb4TlNi3F12", "space_group": "Im-3m", "property": "Bader charges", "method": {"name": "r²SCAN+U (U = 2.4 eV on Ni), with Bader's analysis of the density", "program": "our DFT code", "known_error": "In our tests on over 100 crystals, our DFT code's and VASP's mean charges of an element differed by 0.01 e in the median, and by about 0.3 e at most, in perchlorates, where our DFT code's match a calculation with all the electrons."}, "notes": ["A Bader charge is not an oxidation state: in a salt it's usually smaller, and in an alloy it also counts how the atoms share the space.", "Our own script averages the atoms' charges, and gives any maximum of the density on a bond between two like atoms of a non-metal or metalloid to those atoms.", "The values leave out spin–orbit coupling.", "The remaining notes are on the crystal's structure and ground state.", "In our tests on five chlorides and bromides, the gap in r²SCAN with a U was up to 1.5 eV too narrow. We have tested no fluoride, whose gap may be several eV too narrow.", "r²SCAN+U can choose the wrong magnetic order, or give one to a crystal that really has none."], "structure": {"cell": {"a": 8.456}, "sites": [["Rb", "8c", 0.25, 0.25, 0.25], ["Tl", "2a", 0, 0, 0], ["Ni", "6b", 0, 0.5, 0.5], ["F", "12d", 0.25, 0, 0.5], ["F", "12e", 0.2727, 0, 0]], "relaxed_in": "r²SCAN+U (U = 2.4 eV on Ni)", "starting_structure": "a calculated one from the Alexandria database"}, "values": {"mean_charges_e": {"Rb": 0.9, "Tl": 1.39, "Ni": 1.49, "F": -0.79}, "mean_basin_volumes_Å3": {"Rb": 23.1, "Tl": 17.9, "Ni": 9.0, "F": 13.8}}, "ground_state": {"method": "r²SCAN+U", "program": "our DFT code", "energy_above_hull_meV_per_atom": 58, "magnetic_order": "antiferromagnetic"}, "run_times": {"this_property": ["Our DFT code, r²SCAN+U single point with Bader charges (40 atoms, 5×5×5 k-mesh, spin-polarised): 25 s on 16 vCPUs (Intel Xeon)."]}}